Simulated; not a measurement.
{"formula": "Co6Al19", "space_group": "C2/m", "property": "relaxed structure and formation energy", "method": {"name": "r²SCAN", "program": "dft", "known_error": "On alloys and other crystals with few anions or none in our tests, it missed measured formation enthalpies by 0.05 eV per atom and volumes by 1.5% on average. Its competing phases and elements may have used any of our builds. Put on one zero, their energies agreed within 0.13 meV per atom in nine of ten, but about one magnetic run in fifty ended in another state."}, "notes": ["A learned potential took the relaxation's first steps, and DFT finished it. No distortion of lower symmetry was looked for, except any that an order of spins or orbitals brings, so the crystal may be unstable against one.", "The hull is built from a list of measured and predicted phases of these elements, in the same method. Most of those were relaxed by a learned potential and then loosely by DFT, which in a few left the potential's cell as it was.", "In our tests the cohesive energies of 22 transition metals missed by 0.4 eV per atom on average, and a compound carries its elements' errors in proportion.", "The states at the Fermi level are averaged over about 0.1 eV.", "A label such as Co1 counts that element's sites, in the structure's order.", "The formation energy is relative to ferromagnetic fcc Co (lower in r²SCAN than its usual form) and fcc Al.", "Our list of phases has no other structure of this formula, so none was compared.", "The relaxed crystal is itself among the listed phases, one from the Materials Project.", "r²SCAN puts the magnetic metals Cr, Fe and Co too low in energy beside many of their compounds, so one that has been made can seem unstable, most of all where that element is among its competing phases. In our tests, the formation energies of CoSb, Co₂P, Zr₂Co, HfCo₂, FeGe, FeSi and Cr₃Si lay about 0.1 to 0.2 eV per atom above measured ones, but those of Pt's alloys with Cr or Fe (CrPt₃, FePt, FePt₃ and Fe₃Pt) lay about as far below."], "values": {"formation_energy_eV_per_atom": -0.345, "energy_above_hull_meV_per_atom": 9, "cohesive_energy_eV_per_atom": 4.21, "band_gap_eV": 0.0, "states_at_fermi_level_per_eV_per_atom": 0.27, "unenhanced_sommerfeld_coefficient_mJ_per_K2_per_mol_of_atoms": 0.64, "density_g_per_cm3": 4.06, "volume_Å3_per_atom": 14.17, "magnetic_order": "none", "dimensions_of_bonding": 3, "is_polar": false, "nearest_neighbours_Å": {"Co–Al": 2.22}, "neighbours": {"Co1": "11 Al at 2.40 to 2.97 Å", "Co2 and Co4": "10 Al at 2.33 to 2.71 Å", "Co3 and Co5": "9 Al at 2.22 to 2.60 Å", "Al1": "4 Co (2 at 2.47 and 2 at 2.48 Å) and 8 Al at 2.70 to 2.87 Å", "Al2": "3 Co (1 at 2.47, 1 at 2.49 and 1 at 2.55 Å) and 7 Al at 2.56 to 2.87 Å", "Al3": "4 Co (1 at 2.47, 1 at 2.59 and 2 at 2.60 Å) and 7 Al at 2.48 to 2.84 Å", "Al4 and Al7": "4 Co at 2.43 to 2.72 Å and 7 Al at 2.48 to 2.88 Å", "Al5, Al6 and Al8": "2 Co at 2.22 to 2.40 Å (170 to 175° apart) and 10 Al at 2.66 to 3.09 Å", "Al9": "3 Co (1 at 2.38, 1 at 2.45 and 1 at 2.47 Å) and 7 Al at 2.63 to 2.85 Å", "Al10": "3 Co (1 at 2.43, 1 at 2.44 and 1 at 2.58 Å) and 8 Al at 2.60 to 3.03 Å", "Al11, Al13 and Al14": "3 Co at 2.46 to 2.71 Å and 9 Al at 2.61 to 3.09 Å", "Al12": "3 Co (1 at 2.39, 1 at 2.42 and 1 at 2.97 Å) and 8 Al at 2.60 to 2.95 Å"}, "shortest_distances_of_other_pairs_Å": {"Co–Co": 2.88}, "lowest_mixture_of_other_formulas": [{"formula": "CoAl3", "space_group": "P6_3/mmc", "share_of_atoms": 0.853, "formation_energy_eV_per_atom": -0.366, "structure_is_by_analogy": true}, {"formula": "Co2Al9", "space_group": "P2_1/c", "share_of_atoms": 0.147, "formation_energy_eV_per_atom": -0.283, "structure_is_from": "the Materials Project"}], "energy_above_that_mixture_meV_per_atom": 9}, "structure": {"cell": {"a": 15.042, "b": 8.053, "c": 12.328, "beta": 108.42}, "sites": [["Co", "4i", 0.081, 0, 0.3804], ["Co", "4i", 0.091, 0, 0.9842], ["Co", "4i", 0.3919, 0, 0.6319], ["Co", "4i", 0.4002, 0, 0.9836], ["Co", "8j", 0.1749, 0.224, 0.7198], ["Al", "4g", 0, 0.2493, 0], ["Al", "4i", 0.0666, 0, 0.1733], ["Al", "4i", 0.0778, 0, 0.5797], ["Al", "4i", 0.0895, 0, 0.7847], ["Al", "4i", 0.2337, 0, 0.5215], ["Al", "4i", 0.2431, 0, 0.9733], ["Al", "4i", 0.2888, 0, 0.7633], ["Al", "4i", 0.3215, 0, 0.2728], ["Al", "4i", 0.4733, 0, 0.8315], ["Al", "8j", 0.0074, 0.2784, 0.6688], ["Al", "8j", 0.1295, 0.2847, 0.8907], ["Al", "8j", 0.1291, 0.3039, 0.523], ["Al", "8j", 0.1781, 0.2235, 0.3361], ["Al", "8j", 0.1852, 0.2221, 0.1136]], "relaxed_in": "r²SCAN", "before_relaxation": {"source": "a calculated one from the Materials Project", "space_group": "C2/m", "cell": {"a": 15.016, "b": 8.049, "c": 12.314, "beta": 108.36}, "sites": [["Co", "4i", 0.081, 0, 0.3801], ["Co", "4i", 0.0909, 0, 0.9844], ["Co", "4i", 0.3919, 0, 0.6317], ["Co", "4i", 0.4002, 0, 0.9834], ["Co", "8j", 0.1748, 0.224, 0.7196], ["Al", "4g", 0, 0.2495, 0], ["Al", "4i", 0.0663, 0, 0.1733], ["Al", "4i", 0.0777, 0, 0.5798], ["Al", "4i", 0.0901, 0, 0.7851], ["Al", "4i", 0.2335, 0, 0.5216], ["Al", "4i", 0.2434, 0, 0.9746], ["Al", "4i", 0.2885, 0, 0.7631], ["Al", "4i", 0.3212, 0, 0.2718], ["Al", "4i", 0.4731, 0, 0.8314], ["Al", "8j", 0.0072, 0.278, 0.6693], ["Al", "8j", 0.1293, 0.2843, 0.8907], ["Al", "8j", 0.1286, 0.3047, 0.5231], ["Al", "8j", 0.1783, 0.2236, 0.3363], ["Al", "8j", 0.1851, 0.2227, 0.1137]]}}, "notes_on_the_results": {"notes": ["No lower state came from starting with parallel or opposed spins."]}, "run_times": {"relaxation_and_ground_state": ["The learned potential PET-OMat, first guess at the structure, which DFT may not use (50 atoms): 10 s on 4 vCPUs (Intel Xeon).", "r²SCAN single point, 13 runs (50 atoms): from 67 s to 3.5 min (both of those: 64 k-points, spin-polarised, light settings) on 4 vCPUs, summing to 27 min.", "r²SCAN single point, 12 runs (light settings): from 17 s (50 atoms, 64 k-points) to 2.5 min (100 atoms, 30 k-points, spin-polarised) on 16 vCPUs, summing to 13 min.", "r²SCAN single point, 2 runs (50 atoms): 3 s (144 k-points) and 5 s (64 k-points, spin-polarised, light settings) on one H100 GPU.", "r²SCAN relaxation (50 atoms, 72 k-points, 5 steps): 4 s on one H100 GPU.", "r²SCAN single point with band energies (50 atoms, 72 k-points, bands at 113 k-points): 87 s on 16 vCPUs (AMD EPYC).", "Together these used 5.6 vCPU-hours and 12 s of an H100."]}}